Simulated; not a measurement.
{"formula": "Ba4Bi3SbO12", "space_group": "C2/m", "property": "refractive index and optical absorption", "method": {"name": "r²SCAN by independent particles, moved to HSE06's gap, without excitons, local fields, phonons or spin–orbit coupling", "program": "dft", "known_error": "In our tests on 54 crystals with direct gaps over 1.2 eV, it missed the refractive index measured below the gap by 3% on average, while Abbe numbers were about a quarter too high, and absorption near the edge was often only half the measured."}, "notes": ["If p, d or f levels of Bi and Sb form a band edge, spin–orbit coupling mixes them, which can brighten a weak or forbidden transition, though not one that parity forbids.", "The onsets share the error of HSE06's gap. In our tests on 31 oxides and halides of Zn, Cd, Ga, In, Ge, Sn or Sb, HSE06's gap was nearly always narrower than the measured one, by 0.55 eV on average.", "Coordinates of k are in the reciprocal axes of the conventional cell."], "caution": "Some of these results are doubtful; see the notes after them.", "values": {"refractive_index_at_long_wavelengths": 2.41, "electronic_permittivity": 5.78, "refractive_index_at_589_nm": 2.94, "refractive_index_at_589_nm_by_polarisation": {"at 8° from a": 2.81, "along b": 2.97, "nearly perpendicular to the ab plane": 3.03}, "birefringence_at_long_wavelengths": 0.054, "birefringence_at_589_nm": 0.222, "abbe_number": null, "onset_of_direct_absorption_at_1_per_μm_eV": 1.72, "onset_above_band_gap_eV": 0.27, "onset_of_direct_absorption_at_10_per_μm_eV": 2.02, "direct_absorption_at_589_nm_per_μm": 12, "efficiency_of_an_ideal_solar_cell_0.5_μm_thick_by_direct_absorption_percent": 23.9}, "structure": {"cell": {"a": 10.55, "b": 6.095, "c": 10.618, "beta": 108.92}, "sites": [["Ba", "4i", 0.1297, 0, 0.3831], ["Ba", "4i", 0.3763, 0, 0.1275], ["Bi", "2a", 0, 0, 0], ["Bi", "4i", 0.2473, 0, 0.7482], ["Sb", "2d", 0, 0.5, 0.5], ["O", "4i", 0.0832, 0, 0.843], ["O", "4i", 0.4129, 0, 0.6421], ["O", "8j", 0.1295, 0.2682, 0.5986], ["O", "8j", 0.139, 0.2436, 0.1005]], "relaxed_in": "r²SCAN", "starting_structure": "a guess, made by putting other elements into another crystal's structure, and relaxing or resizing it with learned potentials"}, "ground_state": {"method": "r²SCAN", "program": "dft", "energy_above_hull_meV_per_atom": 2, "magnetic_order": "none"}, "notes_on_the_results": {"notes": ["Every transition is moved up by 0.45 eV, which makes the least direct gap 1.57 eV, as in HSE06. The band gap in HSE06 is 1.45 eV, and without phonons nothing is absorbed between the two.", "The transition across r²SCAN's least direct gap, at the zone-boundary point k = (1, 0, 0), is forbidden or nearly so: its Kane energy 2|p|²/m is under 0.01 eV. The first transition at that point whose mean Kane energy is 1 eV or more lies 0.88 eV higher.", "The polarisations' onsets lie close together: their spread, from where one reaches 1 per μm to where all do, is 0.04 eV.", "Up to 9 eV, the mean ε₂, smoothed, has peaks of 5.8 at 2.4 eV, 4.0 at 4.0 eV, 5.7 at 5.6 eV and 4.6 at 7.2 eV.", "Light of 589 nm lies above the direct gap, so the index there is the real part of a complex one, which we haven't tested and which can change fast with the wavelength. The mean index doesn't rise from 656 nm to 486, where it is 2.97 and 1.86, so it has no Abbe number.", "Sunlight (AM1.5G) offers 30.8 mA/cm² above the band gap of 1.45 eV, of which a film 500 nm thick on a mirror, with no reflection at its front, absorbs 22.6 by direct transitions. With only the radiative loss of a perfect absorber with that gap, a film's efficiency would be 23.9%.", "Spin–orbit coupling, which is left out, narrows the band gap by 0.12 eV, and may move the onsets by as much.", "The remaining notes are on the crystal's structure and ground state.", "At its size, the gap in r²SCAN is typically 20 to 40% too narrow, by our tests, and can be under half the real one."]}, "run_times": {"this_property": ["HSE06 single point with band energies (20 atoms, 63 k-points, bands at 5 k-points): 50 s on 16 vCPUs (AMD EPYC).", "r²SCAN single point with independent-particle optics, 2 runs (20 atoms, 96 k-points): 17 s (1 k-point for the optics, 47 empty bands) and 13 min (87 empty bands) on 16 vCPUs (AMD EPYC).", "Together these used 3.7 vCPU-hours."]}}